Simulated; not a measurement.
{"material": "amorphous Ge₃₁As₂₅Sb₁₃Te₃₁", "nominal_atomic_percent": {"As": 25.0, "Ge": 31.0, "Sb": 13.0, "Te": 31.0}, "how_its_cells_were_made": "A learned potential (a NEP) cooled 6 melts of about 100 atoms (starting temperature 1200 K) at 0.7 K/ps, under 0.3 GPa, and another, PET-MAD, annealed them. VASP, in r²SCAN+rVV10 without spin, then relaxed each glass's atoms and volume at 0 K. The melts were cooled under a load, which was chosen to bring six trial glasses near their measured densities. So fast a quench leaves more disorder than a real glass has, and the composition may really crystallise or unmix.", "cells": 6, "density": {"method": "The volume that VASP's r²SCAN+rVV10 gave after the learned potential's quench.", "known_error": "It was about 4% under the measured density in 32 chalcogenide glasses and films.", "g_per_cm3": 5.49}, "thermal_conductivity": {"method": "Calculated by the harmonic theory of Allen and Feldman, in r²SCAN+rVV10 without spin, by our plane-wave PAW DFT code. That relaxed each cell's atoms again at its volume, to 0.003 eV/Å, and found its force constants by perturbation theory, at 300 eV and Γ. They were interpolated to 4×4×4 wavevectors, with the long-ranged forces of the Born charges. Those forces are left out in cells 1, 2, 3, 5 and 6, where the filled and empty levels at that k-point, which may be a defect's, lie within 0.5 eV, and the levels there are smeared by 0.05 eV. A mode's diffusivity sums its couplings to the others by the heat flux, and we gave that sum's delta function a Gaussian's standard deviation of 0.37 to 0.38 meV, which is four spacings of the lower half of the modes. The modes have Bose–Einstein statistics, and the structure is frozen at every temperature. Anharmonicity, the long free paths of sound waves, any electrons' heat and a film's interfaces are left out.", "known_error": "It usually reads low, and it failed its check on changes. For about 35 chalcogenide glasses and films at room temperature, it gave a median of about 0.75 of the measured value, and 0.6 to 1.15 for eight in ten. Most bulk selenides read about 0.7, as did Ge₂Sb₂Te₅, the best-measured film, while one laboratory's films and two Te-rich glasses mostly read high. It followed the changes among bulk Ge–Ga–Se glasses, but among like tellurides it did worse than assuming none. Other temperatures are unchecked, and many such glasses soften or crystallise below 600 K.", "numerical_tests": "In tests on about ten chalcogenide cells, another k-point moved the value at 300 K by up to 4%, and the recommended 500 eV by about 1% at most. Leaving out the Born charges' forces lowered it by 2 to 6%. VASP's force constants, with our own sum, gave 7% more in one cell. Twice the atoms moved GeSe₂'s by −1 ± 3%.", "at_300_k_w_per_m_k": 0.162, "its_standard_error_over_the_cells": 0.004, "by_cell_at_300_k_w_per_m_k": {"1": 0.159, "2": 0.174, "3": 0.154, "4": 0.168, "5": 0.149, "6": 0.17}, "thermal_diffusivity_at_300_k_mm2_per_s": 0.119, "by_temperature_w_per_m_k": {"100 K": 0.149, "150 K": 0.157, "200 K": 0.16, "250 K": 0.162, "300 K": 0.162, "400 K": 0.163, "500 K": 0.164, "600 K": 0.164}}, "minimum_thermal_conductivity": {"method": "Cahill and Pohl's formula, for comparison, with the speeds of sound from Voigt's averages of VASP's r²SCAN+rVV10 elastic constants. For those a learned potential proposed how the ions follow a strain.", "known_error": "It reads high. For about 35 chalcogenides, the value at 300 K was a median 1.3 times the measured one, and 1.1 to 2.1 for eight in ten. Such cells' Young's moduli average about 14% under the measured ones, so the speeds are probably a little low.", "longitudinal_and_transverse_speeds_km_per_s": [2.75, 1.53], "at_300_k_w_per_m_k": 0.33, "at_high_temperature_w_per_m_k": 0.34}, "thermodynamics": {"method": "Our harmonic sums over the same r²SCAN+rVV10 modes of our DFT code, at constant volume.", "known_error": "They weren't checked against measurements. They leave out anharmonicity, expansion, the glass transition and the configurational entropy.", "heat_capacity_j_per_g_k": {"100 K": 0.191, "150 K": 0.223, "200 K": 0.237, "250 K": 0.244, "300 K": 0.248, "400 K": 0.252, "500 K": 0.254, "600 K": 0.256}, "vibrational_entropy_at_300_k_j_per_k_and_mole_of_atoms": 42.9, "zero_point_energy_mev_per_atom": 23.6}, "vibrations": {"method": "Our sums over the same harmonic r²SCAN+rVV10 modes and Allen–Feldman diffusivities of our DFT code, with the cells pooled. A participation ratio is 1 where all atoms share a mode's energy equally.", "known_error": "They weren't checked against measurements. In four cells of various glasses, VASP's wavenumbers agreed within about 5 cm⁻¹ (root mean square). So small a cell describes the lowest band poorly, and overstates a localised mode's participation ratio.", "columns": ["per cent of the modes", "their mean diffusivity in mm²/s", "per cent of the conductivity at 300 K", "their mean participation ratio at Γ", "per cent of the infrared intensity at Γ, by the Born charges of cell 4"], "by_wavenumber_per_cm": {"0 to 20": [1.7, 0.594, 8.6, 0.23, 0.2], "20 to 40": [8.2, 0.323, 23.1, 0.4, 2.5], "40 to 60": [12.6, 0.233, 25.5, 0.43, 6.2], "60 to 80": [13.3, 0.172, 19.8, 0.46, 5.6], "80 to 100": [9.7, 0.113, 9.4, 0.42, 6.0], "100 to 120": [6.0, 0.063, 3.2, 0.28, 9.7], "120 to 140": [6.1, 0.047, 2.4, 0.21, 13.3], "140 to 160": [7.0, 0.038, 2.2, 0.2, 7.5], "160 to 180": [7.1, 0.029, 1.7, 0.15, 13.2], "180 to 200": [6.8, 0.024, 1.3, 0.14, 9.4], "200 to 220": [7.0, 0.02, 1.1, 0.12, 8.9], "220 to 240": [7.2, 0.02, 1.1, 0.13, 10.6], "240 to 260": [4.9, 0.01, 0.4, 0.08, 4.8], "260 to 280": [2.3, 0.003, 0.1, 0.04, 2.2], "280 to 300": [0.1, 0.0, 0.0, 0.02, 0.0]}}, "run_times": ["r²SCAN+rVV10 relaxation, perturbation theory and Allen–Feldman sums in our DFT code, 5 runs (100 atoms): 924 to 1,077 s each on 16 vCPUs (AMD EPYC).", "r²SCAN+rVV10 relaxation, perturbation theory with a field and Allen–Feldman sums in our DFT code (100 atoms): 1,082 s on 16 vCPUs (AMD EPYC)."]}